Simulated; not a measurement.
{"formula": "Ho2Rh3Sn5", "space_group": "Cmc2_1", "property": "plasma frequency and Fermi velocity", "method": {"name": "r²SCAN", "program": "Our DFT code and BoltzTraP2 26.3.1", "known_error": "In our tests on 28 metals, its plasma frequencies missed the measured ones by 13% in the median and were mostly too high, most of all in the magnets Fe and FeSn, at 1.7 and 2.6 times the measured."}, "notes": ["BoltzTraP2 interpolated the bands from 651 irreducible k-points. The sums over the Fermi surface are at 300 K, without spin–orbit coupling. The plasma frequency is Drude's, unscreened. All electrons are taken to have one mean free path λ, which isn't calculated. Correlations that make electrons heavier are left out.", "The remaining notes are on the crystal's structure and ground state.", "Ho is calculated as trivalent, with its 4f electrons held in the core, so their moment and levels are left out. Its PAW file is pslibrary's, regenerated with an added f projector that was set by agreement with VASP.", "The ground state's values with spin–orbit coupling are our DFT code's without it, plus the changes that VASP finds in r²SCAN, since our DFT code can't add it with our PAW files that hold 4f electrons in the core."], "structure": {"cell": {"a": 4.389, "b": 26.331, "c": 7.206}, "sites": [["Ho", "4a", 0, 0.0247, 0], ["Ho", "4a", 0, 0.3287, 0.0241], ["Rh", "4a", 0, 0.1064, 0.7463], ["Rh", "4a", 0, 0.2775, 0.5313], ["Rh", "4a", 0, 0.4498, 0.7772], ["Sn", "4a", 0, 0.0963, 0.3757], ["Sn", "4a", 0, 0.2053, 0.8159], ["Sn", "4a", 0, 0.2099, 0.245], ["Sn", "4a", 0, 0.3801, 0.4936], ["Sn", "4a", 0, 0.4528, 0.1612]], "relaxed_in": "r²SCAN", "starting_structure": "a calculated one from the Materials Project"}, "values": {"plasma_frequency_eV": 3.22, "rms_fermi_velocity_1e5_m_per_s": 4.55, "resistivity_times_mean_free_path_1e-16_ohm_m2": 23.0, "lowest_plasma_frequency_eV": 1.43, "highest_plasma_frequency_eV": 4.88, "resistivity_times_mean_free_path_along_best_axis_1e-16_ohm_m2": 10.6, "resistivity_times_mean_free_path_along_worst_axis_1e-16_ohm_m2": 99.2}, "ground_state": {"method": "r²SCAN", "program": "our DFT code", "energy_above_hull_meV_per_atom": 0, "magnetic_order_without_4f_moments": "none"}, "notes_on_the_results": {"notes": ["The plasma frequency is 4.88 eV along a, 2.29 along c and 1.43 along b, with a root mean square of 3.22. On their own k-mesh, these sums have 0.40 states per eV and atom at the Fermi level.", "The resistivity times λ is 10.6 × 10⁻¹⁶ Ω m² along a, 38.4 along c and 99.2 along b, with a harmonic mean of 23.0."]}, "run_times": {"this_property": ["Our DFT code, r²SCAN single point with band energies, 7 runs (20 atoms, 120 k-points): from 31 s (bands at 62 k-points) to 2.7 min (bands at 651 k-points) on 16 vCPUs (AMD EPYC), summing to 12 min.", "BoltzTraP2, band interpolation and Boltzmann transport, 4 runs (20 atoms, 10 bands): from 2 s (108 irreducible k-points) to 6 s (651 irreducible k-points) on 4 vCPUs (AMD EPYC), summing to 14 s.", "Together these used 3.2 vCPU-hours."]}}